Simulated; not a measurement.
{"formula": "Ta4Rh5Ga", "space_group": "Pmmm", "property": "electric field gradients and quadrupole couplings", "method": {"name": "r²SCAN", "program": "dft", "known_error": "In our tests on 74 crystals, 83 quadrupole couplings of various elements lay typically 10% from the measured ones, and within 25% four times in five, though small ones can be far off."}, "notes": ["The gradients are for atoms at rest. Vzz is the tensor's principal value of largest size. A coupling is the size of eQVzz/h, for the isotope's tabulated quadrupole moment Q (Stone, IAEA, INDC(NDS)-0833, 2021). A site's number counts its element's sites in the structure's order.", "Spin–orbit coupling is left out, which can move the gradients at and beside Ta. In our tests it moved some heavy elements' by next to nothing, and Bi's in Bi₂Se₃ by over half."], "caution": "Some of these results are doubtful; see the notes after them.", "values": {"sites": {"Ta1": {"Vzz_1e21_V_per_m2": -1.6, "asymmetry": 0.95, "isotope": "181Ta", "quadrupole_coupling_size_MHz": 122, "highest_NQR_line_MHz": 23.7}, "Ta2": {"Vzz_1e21_V_per_m2": 3.66, "asymmetry": 0.65, "isotope": "181Ta", "quadrupole_coupling_size_MHz": 281, "highest_NQR_line_MHz": 57.5}, "Rh1": {"Vzz_1e21_V_per_m2": 1.41, "asymmetry": 0.43}, "Rh2": {"Vzz_1e21_V_per_m2": -1.62, "asymmetry": 0.87}, "Rh3": {"Vzz_1e21_V_per_m2": 7.01, "asymmetry": 0.0}, "Ga": {"Vzz_1e21_V_per_m2": 6.1, "asymmetry": 0.5, "Vzz_axis": "along a (towards a neighbouring Ga)", "isotope": "69Ga", "quadrupole_coupling_size_MHz": 25.2, "highest_NQR_line_MHz": 13.1}}}, "structure": {"cell": {"a": 2.852, "b": 3.739, "c": 14.358}, "sites": [["Ta", "2q", 0, 0, 0.0996], ["Ta", "2q", 0, 0, 0.3036], ["Rh", "1f", 0.5, 0.5, 0], ["Rh", "2t", 0.5, 0.5, 0.202], ["Rh", "2t", 0.5, 0.5, 0.4045], ["Ga", "1c", 0, 0, 0.5]], "relaxed_in": "r²SCAN", "starting_structure": "a calculated one from the Alexandria database"}, "ground_state": {"method": "r²SCAN", "program": "dft", "energy_above_hull_meV_per_atom": 70, "magnetic_order": "none"}, "notes_on_the_results": {"notes": ["By Löwdin's projections, Ga's p orbital along the axis of Vzz holds 0.69 electrons, and the two across it 0.85 each on average. These counts move charge from anions to cations, so they compare only between sites with like neighbours, and to about 0.03 electron. In our tests an imbalance of under 0.2 electron followed the gradient poorly.", "At Ta1, Ta2, Rh1, Rh2 and Rh3, a coarser mesh of k-points may change the gradient by up to a quarter, or by 0.04 × 10²¹ V/m² where it is small.", "Where the asymmetry is near 1, Vzz's sign and axis say little."]}, "run_times": {"this_property": ["r²SCAN single point with electric field gradients, 2 runs (10 atoms): 19 s (1,152 k-points) and 28 s (2,520 k-points) on 16 vCPUs (AMD EPYC).", "r²SCAN single point (10 atoms, 594 k-points): 41 s on 4 vCPUs (AMD EPYC).", "Together these used 15 vCPU-minutes."]}}